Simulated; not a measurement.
{"formula": "Rb3Sn2I5Br2", "space_group": "I4/mmm", "property": "Mössbauer parameters", "of": {"nucleus": "119Sn"}, "method": {"name": "r²SCAN+rVV10", "program": "dft", "known_error": "In our tests its isomer shifts missed 27 measured ones by 0.12 mm/s on average, and its splittings were typically a quarter off, and too large for tin(II)."}, "notes": ["The parameters are for atoms at rest. Velocities are for the γ ray of 23.87 keV. The splitting has the sign of eQVzz, for the excited level's tabulated quadrupole moment Q of −132 mb (Stone, IAEA, INDC(NDS)-0833, 2021).", "The isomer shift is against CaSnO₃ or SnO₂, from the density at the nucleus by a straight line that is fitted to the measured shifts of 27 sites. How well it ranks similar crystals hasn't been tested.", "Spin–orbit coupling is left out, which can move the gradients at and beside Sn and I. In our tests it moved some heavy elements' by next to nothing, and Bi's in Bi₂Se₃ by over half.", "The remaining notes are on the crystal's structure and ground state.", "With spin–orbit coupling a gap in r²SCAN+rVV10 is usually too narrow, so it needn't be nearer the real one than the gap without."], "caution": "The crystal's structure or ground state is in some doubt; see the notes after the results.", "values": {"sites": {"Sn": {"isomer_shift_mm_per_s": 3.88, "quadrupole_splitting_mm_per_s": 0.09, "Vzz_1e21_V_per_m2": -1.1, "asymmetry": 0, "Vzz_axis": "along c (towards a neighbouring Br)"}}}, "structure": {"cell": {"a": 6.156, "c": 29.173}, "sites": [["Rb", "2a", 0, 0, 0], ["Rb", "4e", 0, 0, 0.1807], ["Sn", "4e", 0, 0, 0.3909], ["I", "2b", 0, 0, 0.5], ["I", "8g", 0, 0.5, 0.1031], ["Br", "4e", 0, 0, 0.2944]], "relaxed_in": "r²SCAN+rVV10", "starting_structure": "a calculated one from the Alexandria database"}, "ground_state": {"method": "r²SCAN+rVV10", "program": "dft", "energy_above_hull_meV_per_atom": 79, "magnetic_order": "none"}, "notes_on_the_results": {"notes": ["By Löwdin's projections, Sn's valence shell holds 1.91 s and 1.74 p electrons, of which the p orbital along the axis of Vzz holds 0.57 electrons, and the two across it 0.59 each on average. These counts move charge from anions to cations, so they compare only between sites with like neighbours, and to about 0.03 electron. In our tests an imbalance of under 0.2 electron followed the gradient poorly. In a few test crystals an s electron was worth about +3.6 mm/s of shift, and a p electron −0.4.", "The remaining notes are on the crystal's structure and ground state.", "At its size, the gap in r²SCAN+rVV10 is typically 20 to 40% too narrow, by our tests, and can be under half the real one."]}, "run_times": {"this_property": ["r²SCAN+rVV10 single point with electric field gradients (12 atoms, 72 k-points): 37 s on 4 vCPUs (Intel Xeon).", "r²SCAN+rVV10 single point (12 atoms, 72 k-points): 52 s on 4 vCPUs (Intel Xeon).", "Together these used 5.9 vCPU-minutes."]}}